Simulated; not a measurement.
{"series": "Exchange of OEt in M(OEt)2 with H2O, in the gas", "what_changes": "the central atom, M", "about": "These values are gathered from the members' own records, and the series may have further members that aren't given here. A pair of members is compared in the methods that have both. The methods disagree on it if two put it in opposite orders, each by more than any stated margin, and it's otherwise too close to tell if one is within that margin. Signs are counted likewise. A percentage is null where the mean size is within the margin. Agreement between methods doesn't show that they're right.", "quantities": [{"quantity": "the reaction's enthalpy at 298 K, in kJ/mol", "methods_and_checks": ["Single points, in Gaussian bases, on PBE0-D3(BJ) structures, with shared vibrational and spin–orbit terms. CCSD(T) is in a triple-zeta basis, with MP2's correction to quadruple zeta. A member may never have been made. The check that follows covers only the members that are marked as within it. On 30 measured exchange enthalpies (nearly all the mean, per ligand, of replacing all of a centre's halides, methyls or hydrides with HF or water), ωB97M-V is off by a mean of 5 kJ/mol (11%), and passes the marks that were set beforehand."], "members": [{"member": "Mg(OEt)2", "ωB97M-V": -0.3, "PBE0-D3(BJ)": 1.9, "r²SCAN-D4": 1.2, "ωB97M(2)": 0.3, "CCSD(T)": 3.1}, {"member": "Zn(OEt)2", "ωB97M-V": -2.8, "PBE0-D3(BJ)": -1.5, "r²SCAN-D4": -0.6, "ωB97M(2)": -1.6, "CCSD(T)": 2.6}, {"member": "Se(OEt)2", "ωB97M-V": 14.6, "PBE0-D3(BJ)": 14.1, "r²SCAN-D4": 15.5, "ωB97M(2)": 17.8, "CCSD(T)": 19.5}, {"member": "Te(OEt)2", "ωB97M-V": 11.2, "PBE0-D3(BJ)": 11.3, "r²SCAN-D4": 11.1, "ωB97M(2)": 13.6, "CCSD(T)": 15.8}], "agreement": {"margin": 4.0, "all methods": {"on_each_member's_sign": {"agree": 2, "disagree": 0, "too_close_to_tell": 2}, "on_each_pair's_order": {"agree": 4, "disagree": 0, "too_close_to_tell": 2}}, "PBE0-D3(BJ) against ωB97M-V": {"on_each_member's_sign": {"agree": 2, "disagree": 0, "too_close_to_tell": 2}, "on_each_pair's_order": {"agree": 4, "disagree": 0, "too_close_to_tell": 2}, "mean_difference": 0.775, "mean_absolute_difference_as_percent_of_the_mean_size": 14.2, "mean_absolute_difference_in_changes_between_members_as_percent_of_their_mean_size": 14.6}, "r²SCAN-D4 against ωB97M-V": {"on_each_member's_sign": {"agree": 2, "disagree": 0, "too_close_to_tell": 2}, "on_each_pair's_order": {"agree": 4, "disagree": 0, "too_close_to_tell": 2}, "mean_difference": 1.12, "mean_absolute_difference_as_percent_of_the_mean_size": 16.3, "mean_absolute_difference_in_changes_between_members_as_percent_of_their_mean_size": 11.8}, "ωB97M(2) against ωB97M-V": {"on_each_member's_sign": {"agree": 2, "disagree": 0, "too_close_to_tell": 2}, "on_each_pair's_order": {"agree": 4, "disagree": 0, "too_close_to_tell": 2}, "mean_difference": 1.85, "mean_absolute_difference_as_percent_of_the_mean_size": 25.6, "mean_absolute_difference_in_changes_between_members_as_percent_of_their_mean_size": 14.1}, "CCSD(T) against ωB97M-V": {"on_each_member's_sign": {"agree": 2, "disagree": 0, "too_close_to_tell": 2}, "on_each_pair's_order": {"agree": 4, "disagree": 0, "too_close_to_tell": 2}, "mean_difference": 4.58, "mean_absolute_difference_as_percent_of_the_mean_size": 63.3, "mean_absolute_difference_in_changes_between_members_as_percent_of_their_mean_size": 9.9}}}, {"quantity": "the saddle point's enthalpy over the separate reactants at 298 K, in kJ/mol", "methods_and_checks": ["Single points, in Gaussian bases, on PBE0-D3(BJ) structures, with shared vibrational and spin–orbit terms. CCSD(T) is in a triple-zeta basis, with MP2's correction to quadruple zeta. A member may never have been made. The check that follows covers only the members that are marked as within it. A check on 9 measured activation energies (of β-hydride elimination from alkyls of B, Al and Ga, and of the decay of SiH4, Si2H6 and GeH4) missed its marks, as only 5 gave a saddle in PBE0. With ωB97M-V added for such saddles, 9 of the same cases give one, and ωB97M-V is off by a mean of 10 kJ/mol (6.3%), and most on Si2H6, whose saddle lies under its products. Its changes between like molecules are 83% off, and too few are clear for a verdict. Any complex of the two reactants isn't calculated here. Where a Lewis acid meets a base such as NH3 or H2O, the barrier from their complex can be higher by 100 kJ/mol or more."], "members": [{"member": "Mg(OEt)2", "note": "The saddle lies below the separate reactants, which first bind to each other. In enthalpy the saddle lies below the separate products, so parting those takes more than this barrier.", "ωB97M-V": -79.3, "PBE0-D3(BJ)": -87.8, "r²SCAN-D4": -92.7, "ωB97M(2)": -78.5, "CCSD(T)": -78.8}, {"member": "Zn(OEt)2", "note": "The saddle lies below the separate reactants, which first bind to each other. In enthalpy the saddle lies below the separate products, so parting those takes more than this barrier.", "ωB97M-V": -23.4, "PBE0-D3(BJ)": -27.7, "r²SCAN-D4": -30.9, "ωB97M(2)": -20.8, "CCSD(T)": -28.6}, {"member": "Se(OEt)2", "ωB97M-V": 119.3, "PBE0-D3(BJ)": 111.2, "r²SCAN-D4": 98.9, "ωB97M(2)": 122.8, "CCSD(T)": 126.2}, {"member": "Te(OEt)2", "ωB97M-V": 54.9, "PBE0-D3(BJ)": 47.3, "r²SCAN-D4": 38.5, "ωB97M(2)": 58.3, "CCSD(T)": 60.3}], "agreement": {"margin": 4.0, "all methods": {"on_each_member's_sign": {"agree": 4, "disagree": 0}, "on_each_pair's_order": {"agree": 6, "disagree": 0}}, "PBE0-D3(BJ) against ωB97M-V": {"on_each_member's_sign": {"agree": 4, "disagree": 0}, "on_each_pair's_order": {"agree": 6, "disagree": 0}, "mean_difference": -7.12, "mean_absolute_difference_as_percent_of_the_mean_size": 10.3, "mean_absolute_difference_in_changes_between_members_as_percent_of_their_mean_size": 1.9}, "r²SCAN-D4 against ωB97M-V": {"on_each_member's_sign": {"agree": 4, "disagree": 0}, "on_each_pair's_order": {"agree": 6, "disagree": 0}, "mean_difference": -14.4, "mean_absolute_difference_as_percent_of_the_mean_size": 20.8, "mean_absolute_difference_in_changes_between_members_as_percent_of_their_mean_size": 6.2}, "ωB97M(2) against ωB97M-V": {"on_each_member's_sign": {"agree": 4, "disagree": 0}, "on_each_pair's_order": {"agree": 6, "disagree": 0}, "mean_difference": 2.57, "mean_absolute_difference_as_percent_of_the_mean_size": 3.7, "mean_absolute_difference_in_changes_between_members_as_percent_of_their_mean_size": 1.3}, "CCSD(T) against ωB97M-V": {"on_each_member's_sign": {"agree": 4, "disagree": 0}, "on_each_pair's_order": {"agree": 6, "disagree": 0}, "mean_difference": 1.9, "mean_absolute_difference_as_percent_of_the_mean_size": 6.5, "mean_absolute_difference_in_changes_between_members_as_percent_of_their_mean_size": 6.1}}}]}